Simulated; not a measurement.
{"formula": "RbCu2Br3", "space_group": "Cmcm", "property": "large polarons", "method": {"name": "r²SCAN+rVV10, by Fröhlich's model and Feynman's solution of it, from the band masses, the Born charges and the vibrations at Γ, with the response to a field in r²SCAN", "program": "dft", "known_error": "In our tests on six simple semiconductors and halides, the electrons' coupling lay within 20% of the value that follows from measurements in five (listed by Devreese, arXiv:cond-mat/0004497) and was half of it in CuCl (whose measured phonon we took from memory), and holes, edges of d or f bands and compounds of Pb, Bi or Po weren't tested."}, "notes": ["Spin–orbit coupling is left out. Where an edge is made of the levels of Br, other than s levels, it can change that carrier's mass severalfold, and the other values change with the mass.", "Masses are in electron masses, at the polar phonons' energy from each band edge, and α is the Fröhlich coupling. The model leaves out short-range forces, which can trap a carrier whatever its α.", "Here k is in the reciprocal vectors of the cell that is given.", "The remaining notes are on the crystal's structure and ground state.", "r²SCAN binds monovalent Cu in halides too weakly against divalent Cu and the metal, by 0.3 to 0.5 eV for each Cu atom in our tests against measurement. So it makes the real CuCl, CuBr and CuI unstable, and halides with less Cu too stable.", "r²SCAN+rVV10 puts Cu's and Ag's filled d levels too high, so such a compound's gap is typically 1 to 2 eV too narrow, and can close."], "caution": "Some of these results are doubtful; see the notes after them.", "structure": {"cell": {"a": 10.051, "b": 12.448, "c": 5.197}, "sites": [["Rb", "4c", 0, 0.1964, 0.25], ["Cu", "8e", 0.3294, 0, 0], ["Br", "4c", 0, 0.6115, 0.25], ["Br", "8g", 0.2089, 0.8691, 0.25]], "relaxed_in": "r²SCAN+rVV10", "starting_structure": "a calculated one from the Materials Project"}, "values": {"electron_frohlich_coupling": null, "electron_polaron_binding_meV": null, "electron_polaron_mass_m_e": null, "hole_frohlich_coupling": null, "hole_polaron_binding_meV": null, "hole_polaron_mass_m_e": null, "mean_longitudinal_polar_phonon_meV": null}, "ground_state": {"method": "r²SCAN+rVV10", "program": "dft", "energy_above_hull_meV_per_atom": 5, "magnetic_order": "none"}, "notes_on_the_results": {"notes": ["A polar vibration is so soft that the coupling depends on small errors in the forces. The lowest polar one lies at 13 cm⁻¹, and its kinetic energy is 82% Cu and 14% Br. Adding (2.5 meV)² to the square of each vibration's energy changes the coupling by more than our limit of 8%.", "ε∞ is 3.59 and ε₀ is too large to be sure of, and 1/ε∞ − 1/ε₀, as a mean over directions, is 0.206. The longitudinal polar modes that screen most lie between 3 and 20 meV. One mean stands for them only roughly. Of all this, only ε∞ counts as a value.", "Electrons, at Γ: the conductivity mass is 0.32, and α uses ⟨√m⟩² = 0.32. Summed over the polar modes, α is 5.17, and with a mean phonon of 8 meV the length √(ħ/2mω) is 38.6 Å. The polaron is bound by 44.9 meV, and its mass is 1.3. None of these numbers for the electrons counts as a value, since they rest on that soft vibration.", "Holes, at Γ: the conductivity mass is 3.2, and α uses ⟨√m⟩² = 4.0. Summed over the polar modes, α is 17.28, and with a mean phonon of 8 meV the length √(ħ/2mω) is 10.8 Å. The polaron is bound by 286 meV, and its mass is 23000. With the band's anisotropy, the coupling is taken to add to the polaron's mass as α = 25.04 would in a round band. By direction and band, the masses run from about 1.4 to 11 or more, so one mass stands for them only roughly. The polaron's binding and mass are unsure, since so strongly coupled a carrier may well trap itself and hop, which a large polaron's model doesn't describe. None of these numbers for the holes counts as a value, since they rest on that soft vibration, and since in r²SCAN+rVV10 another valley at a point near k = (0.09, 1, 0.38), or a flat stretch of the band, lies within 0.05 eV of their edge, and the model leaves that out.", "The lowest vibration at Γ, at 13 cm⁻¹, is too near zero to tell whether the crystal would distort."]}, "run_times": {"this_property": ["r²SCAN+rVV10 finite-difference Γ-point phonons with their ground state (12 atoms, 54 k-points): 46 s on 16 vCPUs (AMD EPYC).", "r²SCAN DFPT permittivity and Born charges with their ground state (12 atoms, 54 k-points, further k-points of its own for the field's response): 40 s on 16 vCPUs (Intel Xeon).", "r²SCAN+rVV10 single point with band energies (12 atoms, 32 k-points, bands at 56 k-points): 8 s on 16 vCPUs (AMD EPYC).", "r²SCAN+rVV10 single point with band energies, 3 runs (12 atoms, 32 k-points): from 10 s (bands at 10 k-points) to 13 s (bands at 8 k-points) on 4 vCPUs (AMD EPYC), summing to 34 s.", "Together these used 27 vCPU-minutes."]}}